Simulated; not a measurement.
{"formula": "Zn2In2S5", "space_group": "R3m", "property": "relaxed structure and ground state", "method": {"name": "LAK", "program": "VASP 6.6.1", "in_general": "The crystal is relaxed with density functional theory in VASP, a plane-wave PAW code, using LAK, a meta-GGA functional, with spin. DFT starts from a learned potential's guess (PET-MAD or PET-OMat) where that lies near the starting structure, and from the starting structure too where the guess goes far. A few collinear magnetic orders are tried wherever a moment survives, and the relaxation keeps the starting symmetry unless such an order lowers it. All this is at 0 K, for perfectly ordered crystals, without zero-point energy, spin–orbit coupling, a Hubbard U or long-range dispersion forces. VASP gives the energies, forces and stresses, and our own optimiser moves the atoms and the cell, with the stress corrected for the finite cutoff."}, "values": {"volume_Å3_per_atom": 22.97, "density_g_per_cm3": 4.18, "formation_energy_eV_per_atom": -0.875, "band_gap_eV": 0.38, "least_direct_gap_eV": 0.38, "magnetic_order": "none"}, "structure": {"cell": {"a": 3.938, "c": 46.194}, "sites": [["Zn", "3a", 0, 0, 0], ["Zn", "3a", 0, 0, 0.169], ["In", "3a", 0, 0, 0.407], ["In", "3a", 0, 0, 0.5853], ["S", "3a", 0, 0, 0.0948], ["S", "3a", 0, 0, 0.2243], ["S", "3a", 0, 0, 0.3525], ["S", "3a", 0, 0, 0.4894], ["S", "3a", 0, 0, 0.9513]], "relaxed_in": "LAK", "starting_structure": "a calculated one from the Materials Project", "before_relaxation": {"space_group": "R3m", "cell": {"a": 3.922, "c": 46.897}, "sites": [["Zn", "3a", 0, 0, 0], ["Zn", "3a", 0, 0, 0.1711], ["In", "3a", 0, 0, 0.4051], ["In", "3a", 0, 0, 0.5868], ["S", "3a", 0, 0, 0.094], ["S", "3a", 0, 0, 0.2259], ["S", "3a", 0, 0, 0.3517], ["S", "3a", 0, 0, 0.4911], ["S", "3a", 0, 0, 0.9521]]}}, "notes_on_the_results": {"notes": ["Relaxed Zn₂In₂S₅: space group R3m, 9 atoms in the primitive cell, 22.97 Å³ per atom, 4.18 g/cm³", "Neighbours: Zn1 and Zn2 have 4 S at 2.25 to 2.55 Å [ZnS₄ tetrahedron, angles 105 to 114°]. In1 has 4 S (3 at 2.47 and 1 at 2.52 Å) [InS₄ tetrahedron, angles 105 to 113°]. In2 has 6 S (3 at 2.61 and 3 at 2.73 Å) [InS₆ octahedron, angles 85 to 98°]. S1 has 3 In at 2.47 Å. S2 has 1 Zn at 2.55 Å and 3 In at 2.61 Å. S3 has 3 Zn at 2.44 Å and 1 In at 2.52 Å. S4 has 3 Zn at 2.35 Å. S5 has 1 Zn at 2.25 Å and 3 In at 2.73 Å. The shortest Zn–Zn distance is 3.94 Å and In–In 3.94 Å.", "The strongest bonds, judged by their lengths, form layers, and the shortest contact between those is Zn–S at 3.43 Å.", "Formation energy: −0.875 eV per atom, from hcp Zn (space group P6_3/mmc), tetragonal In (space group I4/mmm) and orthorhombic S₈ (space group Fddd).", "Magnetism: no moments survive from a start with parallel spins.", "Band gap (LAK): 0.38 eV, direct, at Γ."]}, "run_times": {"this_calculation": ["VASP, LAK single point, 2 runs (9 atoms): 1.9 min (25 k-points, spin-polarised, light settings) and 2.6 min (128 k-points) on 4 vCPUs (Intel Xeon).", "The learned potential PET-OMat, finite-difference Hessian to precondition DFT's relaxation, 2 runs (9 atoms): 9 to 12 s each on 4 vCPUs (AMD EPYC).", "VASP, LAK relaxation, 2 runs (9 atoms): 3.5 min (121 k-points, 3 steps) and 4.7 min (64 k-points, 6 steps) on 16 vCPUs (AMD EPYC).", "VASP, LAK single point with band energies (9 atoms, 121 k-points, bands at 100 k-points): 4.5 min on 16 vCPUs (AMD EPYC).", "Together these used 3.7 vCPU-hours."]}}